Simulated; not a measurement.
{"formula": "LiAgTcCl6", "space_group": "P-31c", "property": "refractive index and optical absorption", "method": {"name": "r²SCAN by independent particles, moved to HSE06's gap, without excitons, local fields, phonons or spin–orbit coupling", "program": "dft", "known_error": "We have no test on magnets, and in our tests on 54 other crystals with direct gaps over 1.2 eV, it missed the refractive index measured below the gap by 3% on average."}, "notes": ["In a magnet one shift for all transitions is crude, and those within an ion's own shell, which colour many such crystals, are missing.", "The onsets share the error of HSE06's gap. In our one test on a magnet of a 4d or 5d metal HSE06's gap was about 2 eV wider than the measured one, and in 44 magnetic insulators of 3d metals it missed by 0.7 eV on average.", "The remaining notes are on the crystal's structure and ground state.", "r²SCAN can choose the wrong magnetic order, or give one to a crystal that really has none."], "caution": "Some of these results are doubtful; see the notes after them.", "values": {"refractive_index_at_long_wavelengths": 2.12, "electronic_permittivity": 4.5, "refractive_index_at_589_nm": 2.28, "refractive_index_at_589_nm_by_polarisation": {"across c": 2.27, "along c": 2.31}, "birefringence_at_long_wavelengths": 0.022, "birefringence_at_589_nm": 0.041, "abbe_number": null, "onset_of_direct_absorption_at_1_per_μm_eV": 2.74, "onset_above_band_gap_eV": 0.16, "onset_of_direct_absorption_at_10_per_μm_eV": 2.92, "direct_absorption_at_589_nm_per_μm": 0, "efficiency_of_an_ideal_solar_cell_0.5_μm_thick_by_direct_absorption_percent": 7.7}, "structure": {"cell": {"a": 6.296, "c": 11.722}, "sites": [["Li", "2c", "1/3", "2/3", 0.25], ["Ag", "2b", 0, 0, 0], ["Tc", "2d", "2/3", "1/3", 0.25], ["Cl", "12i", 0.0196, 0.3655, 0.6336]], "relaxed_in": "r²SCAN", "starting_structure": "a calculated one from the Alexandria database"}, "ground_state": {"method": "r²SCAN", "program": "dft", "energy_above_hull_meV_per_atom": 2, "magnetic_order": "antiferromagnetic"}, "notes_on_the_results": {"notes": ["Every transition is moved up by 1.07 eV, which makes the least direct gap 2.65 eV, as in HSE06. The band gap in HSE06 is 2.58 eV, and without phonons nothing is absorbed between the two.", "The transition across r²SCAN's least direct gap is forbidden or nearly so: its Kane energy 2|p|²/m is under 0.01 eV. The first transition at that point whose mean Kane energy is 1 eV or more lies 2.31 eV higher.", "Some polarisation reaches 1 per μm at 2.71 eV, and at 2.79 eV all of them do, a spread of 0.08 eV. By axis, it is first reached at 2.73 eV across c and 2.79 eV along c.", "Up to 10 eV, the mean ε₂, smoothed by 0.1 eV, has 5 peaks, of which the lowest in energy and the most prominent are 3.3 at 3.1 eV, 3.7 at 3.9 eV, 4.1 at 4.9 eV and 3.5 at 7.1 eV.", "The mean index rises by 0.2000 from 656 to 486 nm, for an Abbe number of 6.4, which doesn't count, since the crystal absorbs at or near those wavelengths.", "Sunlight (AM1.5G) offers 5.3 mA/cm² above the band gap of 2.58 eV, of which a film 500 nm thick on a mirror, with no reflection at its front, absorbs 3.7 by direct transitions. With only the radiative loss of a perfect absorber with that gap, a film's efficiency would be 7.7%.", "The order of its spins splits polarisations that the given structure makes alike, so the spread of the onsets is unsure, and the birefringence may owe something to that order.", "The remaining notes are on the crystal's structure and ground state.", "Without a U, the gap in r²SCAN of a compound with moments on an open d shell can be several times too narrow."]}, "run_times": {"this_property": ["HSE06 single point with band energies (36 atoms, 8 k-points, bands at 4 k-points, spin-polarised): 99 s on 32 vCPUs (Intel Xeon).", "r²SCAN single point with independent-particle optics (36 atoms, 72 k-points, 328 bands, k·p interpolation between the k-points, spin-polarised): 2.6 min on 16 vCPUs (AMD EPYC).", "r²SCAN single point with independent-particle optics (36 atoms, 72 k-points, 1 k-point for the optics, 80 empty bands, spin-polarised): 1.9 min on 16 vCPUs (Intel Xeon).", "Together these used 2.1 vCPU-hours."]}}